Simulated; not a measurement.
{"formula": "Bi2O2(SeO3)", "space_group": "Aem2", "property": "vacancy", "of": {"defect": "Bi vacancy", "site": ["Bi", "4c", 0.379, 0.25, 0.4682], "charge": 0}, "method": {"name": "r²SCAN+rVV10 supercell, relaxed in a fixed cell", "program": "dft", "known_error": "In 25 pure metals the vacancy's energy was 0.3 eV from the measured one on average and up to 1.1 eV off, and five vacancies other than O's in compounds with a gap were 0.2 to 1.1 eV too low; no alloy or metallic compound was checked, and of magnetic compounds only two oxides, whose O vacancies were 0.3 and 0.9 eV too high."}, "notes": ["It is in a supercell of 96 atoms that repeats every 11.3 Å.", "In the compound the chemical potential of Bi is at most its element's, and wherever it is lower, the vacancy costs less by as much.", "Only the neutral defect was calculated, though in a crystal with a gap a charged one may cost less.", "An element's sites are numbered in the order in which the structure lists them.", "The values leave out spin–orbit coupling.", "The remaining notes are on the crystal's structure and ground state.", "Without spin–orbit coupling, a wide gap in r²SCAN+rVV10 of an oxide of Bi is typically within about 10% of the measured edge of absorption.", "With spin–orbit coupling a gap in r²SCAN+rVV10 is usually too narrow, so it needn't be nearer the real one than the gap without."], "caution": "The crystal's structure or ground state is in some doubt; see the notes after the results.", "structure": {"cell": {"a": 11.324, "b": 16.244, "c": 5.475}, "sites": [["Bi", "4c", 0.1193, 0.25, 0], ["Bi", "4c", 0.379, 0.25, 0.4682], ["Bi", "8d", 0.1113, 0.0851, 0.4653], ["Se", "8d", 0.3599, 0.0852, 0.9533], ["O", "4a", 0, 0, 0.2499], ["O", "4c", 0.2045, 0.25, 0.3635], ["O", "8d", 0.0109, 0.1625, 0.1958], ["O", "8d", 0.2301, 0.0548, 0.0796], ["O", "8d", 0.3029, 0.1565, 0.7525], ["O", "8d", 0.4221, 0.1452, 0.1732]], "relaxed_in": "r²SCAN+rVV10", "starting_structure": "a measured one from the Crystallography Open Database"}, "values": {"formation_energy_with_its_atom_put_in_its_element_eV": 5.68, "the_same_with_no_atom_moved_eV": 8.56, "element_as": "rhombohedral Bi (space group R-3m)", "change_of_net_moment_muB": 1.0}, "ground_state": {"method": "r²SCAN+rVV10", "program": "dft", "energy_above_hull_meV_per_atom": 0, "magnetic_order": "none"}, "notes_on_the_results": {"notes": ["Of the sites that DFT relaxed, the cheapest is Bi2.", "Relaxing moves the nearest atoms: 5 O by between 0.53 Å inwards and 1.17 Å outwards. That counts only the distance from the site, and the whole move is up to 1.66 Å. The distances that shorten by 0.4 Å or more, to under 3.6 Å, are 1 O–O from 3.17 to 1.29 Å, 2 Bi–O from 2.92 to 2.46 Å, 1 O–Se from 3.39 to 2.16 Å, 1 Bi–O from 4.29 to 2.63 Å, 1 Bi–Se from 3.89 to 3.30 Å, 1 Bi–O from 3.44 to 2.89 Å and 22 more, which may include new bonds. Further out, 2 O move by 1.2 to 1.4 Å.", "The crystal's gap in r²SCAN+rVV10 is 3.32 eV, and the vacancy leaves 1.0 electrons in it, about 0.5 eV above the valence band, and 1.0 empty states in it, about 1.8 eV above the valence band. Further filled levels lie up to about 0.2 eV above the valence band.", "A learned potential (PET-OMat) gave DFT its first guesses. It also pushed the atoms around this vacancy to look for other minima, and the lowest that it reached in that way led DFT to the form that counts. Such a search can miss a still lower one. Eight further starting structures for DFT, on two of the sites, had a new bond between two of the vacancy's anions. Those gave no clearly lower form. Also relaxed: Bi2 from a starting structure with bonded anions, 0.34 eV higher (its largest move is O's 1.60 Å and its shortest new contact is O–O at 1.27 Å); Bi1 from a pushed guess, 0.47 eV higher (its largest move is O's 1.57 Å, its shortest new contact is O–O at 1.31 Å and its highest filled level lies about 0.4 eV above the valence band); Bi1 from a starting structure with bonded anions, 1.10 eV higher (its largest move is O's 0.79 Å, its shortest new contact is O–O at 1.31 Å and its highest filled level lies about 0.5 eV above the valence band); Bi3 from a pushed guess, 1.12 eV higher; Bi2 from its first guess, 1.13 eV higher; Bi1 from a starting structure with bonded anions, 1.20 eV higher; Bi1 from its first guess, 1.63 eV higher; Bi3 from its first guess, 1.64 eV higher; Bi1 from a starting structure with bonded anions, 1.83 eV higher; Bi2 from a starting structure with bonded anions, 2.27 eV higher.", "The remaining notes are on the crystal's structure and ground state.", "The ground state's band edges weren't searched for again with spin–orbit coupling, so its gap with that may be too wide."]}, "run_times": {"this_property": ["The learned potential PET-OMat, relaxations of a supercell with a vacancy (95 atoms, 3 defect positions): 5.4 min on 16 vCPUs (AMD EPYC).", "r²SCAN+rVV10 relaxation in a fixed cell, 6 runs (4 k-points): from 6 s (95 atoms, 10 steps) to 10 s (95 atoms, 20 steps) on one H100 GPU, summing to 44 s.", "r²SCAN+rVV10 relaxation in a fixed cell, 29 runs (95 atoms, 4 k-points): from 54 s (10 steps) to 3.8 min (spin-polarised, 10 steps) on 16 vCPUs, summing to 57 min.", "r²SCAN+rVV10 single point, 28 runs (95 atoms, 4 k-points, spin-polarised): 30 to 72 s each on 16 vCPUs, summing to 25 min.", "r²SCAN+rVV10 single point, 6 runs (95 atoms, spin-polarised): from 4 s (4 k-points) to 7 s (16 k-points) on one H100 GPU, summing to 28 s.", "r²SCAN+rVV10 single point, 4 runs: from 58 s (32 atoms, 48 k-points) to 2.5 min (95 atoms, 4 k-points, spin-polarised) on 4 vCPUs, summing to 6.4 min.", "Together these used 24 vCPU-hours and 72 s of an H100.", "Its runs, timed or not, include those on the perfect crystal, but not any shared ones behind its element's energy."]}}